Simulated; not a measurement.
{"formula": "C22H24N4O4Zn", "space_group": "P-1", "property": "point defect", "of": {"defect": "H vacancy", "site": ["H", "2i", 0.35, 0.5, 0.9281]}, "method": {"name": "HSE06 supercell at one k-point, with the atoms held where r²SCAN+rVV10 left them after a search in PBEsol, and corrected for its size", "program": "VASP 6.6.1, with our DFT code for the band gap and the permittivities, and pydefect 0.10.1 for the correction"}, "notes": ["The remaining notes are on the crystal's structure and ground state.", "The gap in r²SCAN+rVV10 is typically 20 to 30% too narrow, by our tests."], "caution": "Some of these results are doubtful; see the notes after them.", "structure": {"cell": {"a": 6.877, "b": 8.17, "c": 9.803, "alpha": 82.42, "beta": 73.13, "gamma": 75.07}, "sites": [["N", "2i", 0.0771, 0.0431, 0.4933], ["N", "2i", 0.2708, 0.8917, 0.8213], ["H", "2i", 0.0796, 0.6785, 0.4084], ["H", "2i", 0.0772, 0.4793, 0.3533], ["H", "2i", 0.0952, 0.7566, 0.7658], ["H", "2i", 0.162, 0.4688, 0.7777], ["H", "2i", 0.1966, 0.956, 0.2887], ["H", "2i", 0.2992, 0.5689, 0.2829], ["H", "2i", 0.3273, 0.3784, 0.0942], ["H", "2i", 0.3037, 0.2391, 0.5286], ["H", "2i", 0.35, 0.5, 0.9281], ["H", "2i", 0.3652, 0.6577, 0.5417], ["H", "2i", 0.471, 0.0169, 0.862], ["H", "2i", 0.5148, 0.2943, 0.9408], ["Zn", "1a", 0, 0, 0], ["C", "2i", 0.0409, 0.696, 0.2], ["C", "2i", 0.1145, 0.3577, 0.8369], ["C", "2i", 0.1287, 0.5972, 0.3184], ["C", "2i", 0.2018, 0.2901, 0.9511], ["C", "2i", 0.2113, 0.0284, 0.37], ["C", "2i", 0.2445, 0.7916, 0.734], ["C", "2i", 0.3566, 0.3727, 0.9793], ["C", "2i", 0.3956, 0.7379, 0.6093], ["C", "2i", 0.3915, 0.1019, 0.3382], ["C", "2i", 0.4216, 0.2061, 0.4293], ["C", "2i", 0.4506, 0.9405, 0.787], ["O", "2i", 0.1168, 0.8218, 0.1417], ["O", "2i", 0.164, 0.1614, 0.0329]], "relaxed_in": "r²SCAN+rVV10", "starting_structure": "a measured one from the Crystallography Open Database"}, "values": {"host_band_gap_eV": 2.87, "stable_charges": [1, 0, -1], "transition_levels": [{"charges": "+1/0", "above_valence_band_eV": 2.28, "below_conduction_band_eV": 0.59}, {"charges": "0/-1", "above_valence_band_eV": 2.6, "below_conduction_band_eV": 0.26}]}, "ground_state": {"method": "r²SCAN+rVV10", "program": "our DFT code", "energy_above_hull_meV_per_atom": 207, "magnetic_order": "none"}, "notes_on_the_results": {"notes": ["Charges from +3 to −1 were calculated, in a supercell of 110 atoms whose images lie 9.2 Å apart. There, at one mean-value k-point, away from Γ, VASP relaxed 13 defect structures with PBEsol, and then, with r²SCAN+rVV10, the best at each charge that the defect held. A relaxation stops, often at its first step in the second functional, once it is predicted to gain under 4 meV more in the first or 8 meV in the second, and that gain is counted. One that runs out of steps may have up to 50 meV left. The size correction (after Kumagai and Oba) uses a static permittivity of 3.2 to 5.0 by axis. Of two sites it is on the one that is lowest at a charge of +1, by 1.39 eV in PBEsol. Its other charges were started only there, and on another site its levels may differ. Of the twelve sites that H has, only three were calculated.", "VASP then ran HSE06 on three of the defect's structures and on the perfect cell, with the atoms held. Those are the states that were stable in r²SCAN or might become so, and the hybrid hasn't tested any other charge. The valence-band top is the perfect cell's highest level, moved by r²SCAN's step from its k-point to the true top, and the gap of 2.9 eV is HSE06's by our DFT code.", "As the Fermi level rises through the gap, the defect's charge goes from +1 to 0, then −1. (+1/0) lies 2.28 eV above the valence-band top and 0.59 eV below the conduction-band bottom. (0/−1) lies 2.60 eV above the valence-band top and 0.26 eV below the conduction-band bottom.", "Counting from the valence-band top, the study from r²SCAN+rVV10's energies, in the same gap, has (+1/0) at 1.93 eV; (0/−1) at 2.63 eV.", "At a charge of +1, one H atom nearby moves 2.4 Å, into the empty site (so that the vacancy is then on that atom's site), and then has 1 C at 1.10 Å, and two C have formed a bond of 1.58 Å. At a charge of 0, with one unpaired electron and 57% of the atoms' spin on one C, one H atom nearby moves 1.8 Å, into the empty site (so that the vacancy is then on that atom's site), and then has 1 C at 1.09 Å. At a charge of −1, one H atom nearby moves 1.7 Å, into the empty site (so that the vacancy is then on that atom's site), and then has 1 C at 1.09 Å.", "It didn't settle on every site, so a lower one may have been missed.", "At a charge of +1, 0 and −1 the vacancy has moved from the site that is named to a neighbouring one, which may be of another kind. Only the nearest neighbours are listed, so longer bonds may be left out.", "HSE06 often makes so wide a gap too narrow, by a few tenths of an eV or, in the widest, by over 2 eV, so levels may lie further from one edge or both than is given, and one just inside the true gap may be missed.", "The remaining notes are on the crystal's structure and ground state.", "Its volume ends 7% smaller than in the measured structure from which it began. The calculation leaves out thermal and zero-point expansion."], "on_the_method": {"known_error": "This sort of defect wasn't checked systematically, but donors' levels deeper than 0.1 eV were 0.3 eV from measured ones on average, and anion vacancies' 0.5 eV."}}, "run_times": {"this_property": ["Our DFT code, r²SCAN single point, 2 runs (55 atoms): 8 s (18 k-points) and 20 s (96 k-points) on 16 vCPUs (AMD EPYC).", "Our DFT code, r²SCAN single point with band energies, 3 runs (55 atoms): from 11 s (18 k-points, bands at 30 k-points) to 22 s (18 k-points, bands at 92 k-points) on 16 vCPUs, summing to 48 s.", "Our DFT code, HSE06 single point with band energies (55 atoms, 18 k-points, bands at 2 k-points): 3.2 min on 32 vCPUs (Intel Xeon).", "Our DFT code, r²SCAN DFPT Γ-point phonons, permittivity and Born charges with their ground state (55 atoms, 32 k-points, further k-points of its own for the field's response): 3.3 min on 16 vCPUs (Intel Xeon).", "pydefect, finite-size charge corrections, 13 runs: 2 to 4 s each on 4 vCPUs, summing to 33 s.", "Its runs, timed or not, include those on the perfect crystal, and the semilocal search for the defect's structures."]}}